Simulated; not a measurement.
{"formula": "C12H10Br2CdN4S2", "space_group": "C2/c", "property": "spin–orbit splittings at the band edges", "method": {"name": "r²SCAN with spin–orbit coupling", "program": "dft", "known_error": "In our tests on 11 semiconductors with no atom heavier than tellurium, r²SCAN's split-off energies were typically 5% under the measured ones (in Carrier and Wei, arXiv:cond-mat/0403409), while its gaps are usually too narrow, and its spin splittings have had only one test against measurement (Sakano et al., arXiv:1205.3005)."}, "notes": ["The bands, and so the gap, were made self-consistent with spin–orbit coupling, with no atom moved.", "The crystal has an inversion, which with time reversal keeps every level twofold, so no band's spins are split.", "Coordinates of k are in the reciprocal axes of the conventional cell.", "The remaining notes are on the crystal's structure and ground state.", "The gap in r²SCAN+rVV10 is typically 20 to 30% too narrow, by our tests."], "values": {"r²SCAN_gap_without_the_coupling_eV": 1.47, "r²SCAN_gap_with_the_coupling_eV": 1.46, "valence_top_at": "Γ", "conduction_bottom_at": "near k = (0.29, 0.59, 0.45)", "valence_spin_splitting_meV": 0, "valence_spin_splitting_coefficient_α_eV_Å": 0, "conduction_spin_splitting_meV": 0, "conduction_spin_splitting_coefficient_α_eV_Å": 0}, "structure": {"cell": {"a": 11.811, "b": 18.169, "c": 7.158, "beta": 99.22}, "sites": [["Cd", "4e", 0, 0.0511, 0.25], ["C", "4e", 0, 0.5498, 0.25], ["C", "4e", 0, 0.6309, 0.25], ["C", "8f", 0.097, 0.4345, 0.2298], ["C", "8f", 0.0999, 0.2541, 0.7999], ["C", "8f", 0.099, 0.4896, 0.7279], ["C", "8f", 0.1023, 0.3298, 0.8001], ["C", "8f", 0.1411, 0.2124, 0.3209], ["N", "4e", 0, 0.3992, 0.25], ["N", "4e", 0, 0.781, 0.25], ["N", "8f", 0.1317, 0.267, 0.2325], ["H", "4e", 0, 0.3422, 0.25], ["H", "4e", 0, 0.8375, 0.25], ["H", "8f", 0.1698, 0.4001, 0.2156], ["H", "8f", 0.1753, 0.2202, 0.8366], ["H", "8f", 0.1778, 0.4624, 0.7074], ["H", "8f", 0.1835, 0.3573, 0.8439], ["S", "8f", 0.1568, 0.1361, 0.4459], ["Br", "8f", 0.1319, 0.0595, 0.948]], "relaxed_in": "r²SCAN+rVV10", "starting_structure": "a measured one from the Crystallography Open Database"}, "ground_state": {"method": "r²SCAN+rVV10", "program": "dft", "energy_above_hull_meV_per_atom": 236, "magnetic_order": "none"}, "notes_on_the_results": {"notes": ["Without the coupling, neither edge is a threefold level that lies clear of the other bands, so no split-off energy is given."]}, "run_times": {"this_property": ["r²SCAN single point, 2 runs (62 atoms): 10 s (16 k-points) and 18 s (60 k-points) on 16 vCPUs (AMD EPYC).", "r²SCAN single point with band energies, 2 runs (62 atoms, 16 k-points): 22 s (bands at 42 k-points) and 32 s (bands at 61 k-points) on 16 vCPUs (AMD EPYC).", "r²SCAN+SOC single point with band energies (62 atoms, 16 k-points, with a search for the band edges over many further k-points): 38 s on 16 vCPUs (AMD EPYC).", "Together these used 32 vCPU-minutes."]}}